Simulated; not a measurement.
{"formula": "Zr2NbS6", "space_group": "C2/m", "property": "magnetic ground state among collinear orders", "method": {"name": "r²SCAN+rVV10", "program": "dft", "known_error": "On metals with no moment on V to Ni or in an f shell in our tests, it told rightly whether a magnet has a net moment or is an antiferromagnet in 4 of 7, gave moments to 7 of 18 that have no magnetic order, and made weak magnets' moments several times too large. Its competing phases and elements may have used any of our builds. Put on one zero, their energies agreed within 0.13 meV per atom in nine of ten, but about one magnetic run in fifty ended in another state."}, "notes": ["The moments are spins alone, and a site's is that within a sphere whose radius is about 0.4 of its atom's shortest bond."], "caution": "Some of these results are doubtful; see the notes after them.", "values": {"magnetic_order": "antiferromagnetic", "kind_of_order_is_decided_in_this_method": false, "net_moment_μB_per_formula_unit": 0.0, "site_moments_μB": {"Nb": [0.09, -0.09]}, "list_of_orders": [{"order": "the ground state's order (spins opposed in all of the Nb–Nb pairs at 6.89 Å)", "energy_meV_per_magnetic_atom": -4.6}, {"order": "no moments", "energy_meV_per_magnetic_atom": 0}]}, "structure": {"cell": {"a": 13.313, "b": 3.559, "c": 8.521, "beta": 105.58}, "sites": [["Zr", "4i", 0.3342, 0, 0.6708], ["Nb", "2a", 0, 0, 0], ["S", "4i", 0.0232, 0, 0.2985], ["S", "4i", 0.3064, 0, 0.36], ["S", "4i", 0.3652, 0, 0.9804]], "relaxed_in": "r²SCAN+rVV10", "starting_structure": "a calculated one from the Alexandria database"}, "ground_state": {"method": "r²SCAN+rVV10", "program": "dft", "energy_above_hull_meV_per_atom": 53}, "notes_on_the_results": {"notes": ["By their coarse meshes of k-points, the list's energies can be several meV off.", "The magnetic order is undecided, since the lowest states are too close to rank with confidence. The values are for one of them. Spins are parallel out to 3.56 Å, and opposed in all of the Nb–Nb pairs at 6.89 Å and in none at 7.12 Å. The spins form alternating (100) layers, 6.4 Å apart. Only some starts reach its moments, and DFT often gives such a metal moments that the real one lacks, so this one's may not be real.", "This is the lowest state found from eight collinear starts. The list's distances and energies, per Nb, are from rougher runs with fewer k-points, on the structure relaxed from parallel spins. With the two compared states relaxed and with the full k-points, this state lies 0.3 meV per Nb below the state without moments."]}}